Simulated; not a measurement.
{"formula": "Tl3La2NdSe6", "space_group": "C2/m", "property": "relaxed structure and formation energy", "method": {"name": "r²SCAN+rVV10", "program": "our DFT code"}, "notes": ["A learned potential took the relaxation's first steps, and DFT finished it. No distortion of lower symmetry was looked for, except any that an order of spins or orbitals brings, so the crystal may be unstable against one.", "The values with spin–orbit coupling rest on a further run, with no atom moved. All the others leave it out. In our tests on six compounds, our DFT code and VASP differed by 0.01 eV per atom on average in the coupling's effect on the formation energy.", "The hull is built from a list of measured and predicted phases of these elements, in the same method. Most of those were relaxed by a learned potential and then loosely by DFT, which in a few left the potential's cell as it was.", "A label such as Tl1 counts that element's sites, in the structure's order.", "Our list of phases has no other structure of this formula, so none was compared.", "Nd is calculated as trivalent, with its 4f electrons held in the core, so their moment and levels are left out. Its PAW file is pslibrary's, regenerated with an added f projector that was set by agreement with VASP.", "Holding 4f in the core leaves false steps in formation energy from one lanthanide to the next. The energy above the hull mostly cancels these steps. A frozen 4f shell overstates the lanthanides' contraction. In our r²SCAN tests against measured cells, insulators' volumes were typically 2% too large with Pr or Nd and 1 to 2% too small with Dy to Tm, against 0.5% too large with Y, La or Lu.", "The gap in r²SCAN+rVV10 is typically 20 to 30% too narrow, by our tests.", "Its values with spin–orbit coupling are our DFT code's without it, plus the changes that VASP finds in r²SCAN, since our DFT code can't add it with our PAW files that hold 4f electrons in the core."], "structure": {"cell": {"a": 7.535, "b": 13.05, "c": 8.028, "beta": 108.22}, "sites": [["Tl", "2a", 0, 0, 0], ["Tl", "4g", 0, 0.333, 0], ["La", "4h", 0, 0.1666, 0.5], ["Nd", "2d", 0, 0.5, 0.5], ["Se", "4i", 0.2427, 0, 0.7153], ["Se", "8j", 0.2359, 0.3355, 0.7141]], "relaxed_in": "r²SCAN+rVV10", "before_relaxation": {"source": "a calculated one from the Alexandria database", "space_group": "C2/m", "cell": {"a": 7.61, "b": 13.178, "c": 8.12, "beta": 108.21}, "sites": [["Tl", "2a", 0, 0, 0], ["Tl", "4g", 0, 0.3333, 0], ["La", "4h", 0, 0.1667, 0.5], ["Nd", "2d", 0, 0.5, 0.5], ["Se", "4i", 0.241, 0, 0.7119], ["Se", "8j", 0.2352, 0.3352, 0.7109]]}}, "values": {"formation_energy_eV_per_atom": -1.625, "energy_above_hull_meV_per_atom": 0, "band_gap_eV": 1.68, "gap_is_direct": false, "least_direct_gap_eV": 2.06, "density_g_per_cm3": 6.68, "volume_Å3_per_atom": 31.24, "magnetic_order_without_4f_moments": "none", "formation_energy_with_spin_orbit_eV_per_atom": -1.592, "band_gap_with_spin_orbit_eV": 1.65, "least_direct_gap_with_spin_orbit_eV": 1.97, "dimensions_of_bonding": 3, "is_polar": false, "nearest_neighbours_Å": {"Nd–Se": 2.97, "La–Se": 3.01, "Tl–Se": 3.31}, "neighbours": {"Tl1": "6 Se (4 at 3.31 and 2 at 3.34 Å) [TlSe₆ octahedron, angles 81 to 99°]", "Tl2": "6 Se (4 at 3.31 and 2 at 3.35 Å) [TlSe₆ octahedron, angles 81 to 99°]", "La": "6 Se at 3.01 Å [LaSe₆ octahedron, angles 86 to 93°]", "Nd": "6 Se at 2.97 Å [NdSe₆ octahedron]", "Se1": "1 Nd at 2.97 Å, 2 La at 3.01 Å and 3 Tl (2 at 3.31 and 1 at 3.34 Å)", "Se2": "1 Nd at 2.97 Å, 2 La at 3.01 Å and 3 Tl (2 at 3.31 and 1 at 3.35 Å)"}, "lowest_mixture_of_other_formulas": [{"formula": "TlLaSe2", "space_group": "R-3m", "share_of_atoms": 0.667, "formation_energy_eV_per_atom": -1.645, "structure_is_by_analogy": true}, {"formula": "TlNdSe2", "space_group": "R-3m", "share_of_atoms": 0.333, "formation_energy_eV_per_atom": -1.585, "structure_is_from": "the Materials Project"}], "energy_above_that_mixture_meV_per_atom": 0}, "notes_on_the_results": {"notes": ["Through its 6 Se, each Tl shares edges with 6 Tl, 4 La and 2 Nd, and corners with 4 La and 2 Nd. Through its 6 Se, La shares edges with 6 Tl, 3 La and 3 Nd, and corners with 6 Tl. Through its 6 Se, Nd shares edges with 6 Tl and 6 La, and corners with 6 Tl.", "The formation energy is relative to hcp Tl, double hcp La, double hcp Nd and trigonal Se.", "No moments survive from a start with parallel spins.", "The band gap is indirect, from the zone-boundary point k = (0, 0, 0.5) to the zone-boundary point k = (0.5, 0.5, −0.5). The least direct gap lies at the zone-boundary point k = (0, 0, 0.5). Here k is in the reciprocal axes of the conventional cell.", "In VASP's r²SCAN, the gap with spin–orbit coupling is 1.70 eV, against 1.73 eV without it."], "on_the_method": {"known_error": "On compounds with a large volume per atom in our tests, it missed measured formation enthalpies by 0.06 eV per atom and volumes by 1.7% on average. Its competing phases and elements may have used any of our builds. Put on one zero, their energies agreed within 0.13 meV per atom in nine of ten, but about one magnetic run in fifty ended in another state."}}, "run_times": {"relaxation_and_ground_state": ["The learned potential PET-OMat, first guess at the structure, which DFT may not use (12 atoms): 12 s on 4 vCPUs (Intel Xeon).", "Our DFT code, r²SCAN+rVV10 single point (12 atoms, 3×3×3 k-mesh, spin-polarised): 35 s on 4 vCPUs (Intel Xeon).", "Our DFT code, r²SCAN+rVV10 relaxation, 2 runs (12 atoms): 15 s (3×3×3 k-mesh, 6 steps) and 15 s (5×5×5 k-mesh, 2 steps) on 16 vCPUs (Intel Xeon).", "Our DFT code, r²SCAN+rVV10 single point with band energies, 2 runs (12 atoms, 3×3×3 k-mesh): 9 s (bands at 46 k-points) and 18 s (bands at 77 k-points) on 16 vCPUs (Intel Xeon).", "Our DFT code, r²SCAN+rVV10 single point with band energies (12 atoms, 3×3×3 k-mesh, bands at 17 k-points): 22 s on 4 vCPUs (Intel Xeon)."]}}